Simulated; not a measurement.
{"material": "amorphous Sb₂₂Ge₂₀Se₄₃S₁₅", "family": "selector and phase-change alloys", "design": {"base": "Se", "second": "Ge", "second_percent": 20, "third": "S", "third_percent": 15, "fourth": "Sb", "fourth_percent": 22}, "nominal_atomic_percent": {"Ge": 20.0, "S": 15.0, "Sb": 22.0, "Se": 43.0}, "method": "One cell of this glass, which learned potentials quenched from the melt and DFT then relaxed. One cell's values scatter about the glass's. The melts were cooled under a load, which was chosen to bring six trial glasses near their measured densities. So fast a quench leaves more disorder than a real glass has, and the composition may really crystallise or unmix. VASP then calculated the cells in r²SCAN+rVV10 at one k-point, without spin. A cell counts as relaxed if no force is over 0.15 eV/Å. A learned potential proposes how the ions follow a strain or a field, and directions in which it slides are pinned. That can leave one cell's modulus a fifth too high. The moduli are Voigt's averages, an upper bound. Neighbours are counted within 0.4 Å of the sum of their covalent radii but not across four-membered rings, and their means are over the atoms. The mean bond length averages each kind of bond's median. The formation energy is from the elements' crystals and molecules, whose runs had their own cutoff and k-meshes, with no correction. The electrons' responses are plain r²SCAN's. The spectrum is of independent electrons on a finer mesh, with the empty bands raised by HSE06's shift. Tauc's line is fitted where α is 100,000 to 400,000 per cm. The index is at 1550 nm, from that spectrum alone. The index leaves out the defects' absorption, below the Tauc gap or under 0.25 eV in r²SCAN. A nearly gapless cell's index can be a fifth from the others'.", "check_against_measurements": {"summary": "Against measurements on chalcogenide films and glasses, this method's mean error, and its root-mean-square error in a change, were: density 3% low and 4% (32 cases, and 1 with no value); Young's modulus 14% low and 20% (32 cases); index 7% high and 11% (18 cases); dielectric constant κ 4% high and 24% (8 cases, and 2 with no value); Tauc gap 22% low and 29% (27 cases). Over amorphous materials of all sorts, they were 1% high and 2% for 50 bond lengths, and 1% high and 13% for 53 coordination numbers. Between like materials the Tauc gap did no better than predicting no change. There were too few cases to judge dielectric constant κ. No formation energy or thermal conductivity was compared.", "properties": {"density": {"bar": "met", "least_change_taken_as_resolved": "10%"}, "Young's modulus": {"bar": "missed, with an error in a change of 20%, against a bar of 13% and 44% for predicting no change", "least_change_taken_as_resolved": "22%"}, "refractive index": {"bar": "missed, with an error in a change of 11%, against a bar of 3.5% and 22% for predicting no change", "least_change_taken_as_resolved": "13%"}, "mean bond length": {"bar": "missed, with an error in a change of 2.7% among films, against a bar of 2% and 22% for predicting no change", "least_change_taken_as_resolved": "4%"}, "mean coordination number": {"bar": "missed, with an error in a change of 13% (15% among films), against a bar of 10% and 69% for predicting no change", "least_change_taken_as_resolved": "17%"}}, "failed": {"Tauc gap, between like materials": "an error in a change of 29%, against a bar of 9% and 24% for predicting no change"}}, "atoms_in_the_cell": {"Ge": 20, "S": 15, "Sb": 22, "Se": 43}, "density_g_per_cm3": 4.531, "youngs_modulus_gpa": 17.909, "mean_coordination": 2.66, "mean_bond_length_angstrom": 2.488, "formation_energy_ev_per_atom": -0.193, "static_dielectric_constant": 15.909, "refractive_index": 2.924, "tauc_gap_ev": 1.448, "bulk_modulus_gpa": 15.417, "shear_modulus_gpa": 6.854, "electronic_dielectric_constant": 8.078, "hse06_gap_between_levels_at_gamma_ev": 1.644, "failures": [], "structure_from_the_learned_potential": {"cubic_cell_side_angstrom": 14.229, "positions_angstrom": {"Ge": [[1.519, 7.179, 1.362], [10.405, 4.566, 11.17], [4.803, 4.67, 9.3], [13.282, 4.928, 1.592], [1.83, 12.491, 10.14], [2.797, 11.014, 1.531], [2.705, 4.053, 0.702], [5.277, 10.466, 10.641], [4.598, 8.671, 6.982], [2.473, 5.568, 6.718], [8.021, 4.47, 3.388], [5.027, 12.108, 8.135], [12.168, 7.382, 6.851], [6.562, 7.547, 10.731], [8.654, 1.366, 11.209], [7.932, 14.006, 8.034], [10.181, 0.385, 5.706], [10.62, 11.91, 2.203], [9.902, 0.337, 13.764], [13.538, 0.695, 4.764]], "S": [[13.723, 6.685, 0.237], [13.392, 12.952, 3.755], [2.4, 13.219, 1.365], [0.581, 4.392, 6.582], [6.468, 5.766, 2.318], [1.579, 2.795, 13.477], [5.923, 8.076, 5.059], [4.344, 2.823, 1.534], [2.41, 13.255, 12.151], [7.957, 1.421, 13.315], [5.981, 14.057, 6.891], [2.933, 5.857, 8.914], [3.106, 13.546, 8.578], [7.315, 9.487, 9.926], [8.855, 12.055, 7.491]], "Sb": [[1.405, 12.155, 4.688], [13.501, 10.21, 13.687], [11.256, 12.787, 7.29], [1.815, 4.265, 11.476], [9.889, 7.882, 3.589], [0.134, 0.031, 12.355], [3.979, 1.353, 10.191], [9.608, 8.48, 13.883], [1.791, 2.21, 6.359], [12.436, 5.015, 4.199], [8.591, 6.959, 6.097], [12.421, 3.082, 13.934], [4.848, 13.539, 1.491], [7.778, 8.674, 1.915], [6.575, 12.687, 4.807], [5.115, 8.612, 13.837], [13.416, 10.301, 9.306], [4.19, 6.745, 3.985], [8.743, 10.852, 12.375], [6.337, 3.956, 0.589], [11.942, 10.863, 5.297], [12.773, 6.716, 10.933]], "Se": [[8.977, 12.498, 0.338], [1.23, 1.687, 3.865], [4.196, 4.551, 5.458], [3.18, 6.137, 13.934], [5.067, 11.024, 2.271], [11.227, 1.295, 1.224], [1.739, 10.15, 9.921], [0.096, 10.638, 6.389], [10.242, 6.832, 10.449], [13.864, 7.509, 8.614], [9.189, 1.663, 7.477], [10.798, 9.26, 7.185], [4.49, 3.993, 11.571], [4.844, 0.184, 3.897], [12.605, 4.093, 10.353], [14.041, 0.639, 7.072], [2.669, 9.817, 13.745], [8.754, 10.678, 3.337], [13.246, 7.446, 4.718], [10.752, 5.518, 6.867], [13.771, 13.176, 9.997], [1.376, 4.771, 2.53], [7.368, 6.889, 12.832], [7.728, 4.493, 5.674], [1.528, 2.214, 9.875], [6.163, 11.0, 12.994], [7.722, 2.475, 2.181], [11.592, 9.762, 1.209], [6.687, 6.053, 8.886], [7.131, 14.028, 10.263], [13.151, 12.753, 14.052], [11.551, 1.939, 4.52], [10.339, 4.605, 13.535], [2.396, 7.786, 5.84], [4.294, 8.106, 11.297], [5.081, 2.643, 8.151], [4.048, 10.992, 6.2], [10.794, 0.37, 11.536], [8.496, 3.49, 10.215], [8.636, 14.159, 3.994], [1.314, 10.091, 3.101], [12.036, 9.771, 11.529], [10.192, 5.312, 2.682]]}}, "structure_relaxed_by_dft": {"cubic_cell_side_angstrom": 14.317, "positions_angstrom": {"Ge": [[1.853, 7.45, 1.163], [11.119, 4.645, 11.314], [4.767, 4.636, 9.25], [13.624, 5.088, 1.569], [1.658, 12.576, 10.233], [2.481, 10.753, 1.681], [2.702, 4.111, 0.686], [4.979, 10.347, 10.803], [4.628, 8.532, 7.012], [2.571, 5.47, 6.558], [8.103, 4.565, 3.292], [4.945, 12.086, 8.463], [12.291, 7.175, 6.842], [6.363, 7.58, 10.678], [8.895, 1.611, 11.36], [7.903, 14.078, 8.232], [10.19, 0.202, 5.865], [10.776, 12.247, 2.361], [9.858, 0.538, 14.091], [13.545, 0.498, 4.575]], "S": [[14.123, 6.749, 0.129], [13.344, 12.716, 3.863], [2.283, 12.978, 1.448], [0.803, 4.143, 6.203], [6.604, 5.906, 2.214], [1.544, 2.83, 13.568], [5.988, 8.228, 5.015], [4.281, 2.822, 1.583], [2.245, 13.418, 12.222], [8.031, 1.717, 13.424], [5.946, 14.004, 7.061], [2.899, 5.785, 8.77], [3.02, 13.496, 8.674], [7.055, 9.563, 9.929], [8.788, 12.065, 7.75]], "Sb": [[1.354, 12.026, 4.851], [13.375, 10.83, 13.5], [11.187, 12.698, 7.515], [1.426, 4.236, 11.482], [9.87, 8.219, 3.493], [0.075, 0.339, 12.193], [3.971, 1.461, 10.268], [9.721, 8.938, 13.937], [2.015, 2.29, 5.063], [12.298, 5.008, 3.977], [8.655, 7.113, 6.035], [12.622, 3.059, 14.235], [4.747, 13.13, 1.599], [7.897, 9.482, 1.771], [6.593, 12.623, 5.043], [5.842, 8.433, 14.29], [13.269, 10.067, 9.646], [4.298, 6.871, 3.891], [8.59, 11.298, 12.599], [6.211, 3.992, 0.609], [12.135, 10.702, 5.655], [13.428, 7.325, 10.592]], "Se": [[8.876, 12.755, 0.558], [0.423, 1.788, 3.031], [4.467, 4.699, 5.388], [3.485, 6.06, 14.002], [4.75, 10.659, 2.495], [11.099, 1.564, 1.515], [1.474, 10.233, 10.475], [0.238, 10.979, 6.911], [10.896, 6.872, 10.453], [14.169, 6.714, 8.17], [9.2, 1.568, 7.572], [11.02, 9.07, 7.497], [4.469, 3.932, 11.493], [4.839, 14.215, 3.949], [13.073, 3.519, 10.677], [0.666, 0.487, 6.462], [2.303, 9.529, 14.023], [9.586, 10.885, 4.137], [13.125, 7.389, 4.597], [10.695, 5.469, 6.707], [13.785, 13.423, 9.951], [1.497, 4.755, 2.617], [7.514, 7.071, 12.736], [7.795, 4.649, 5.577], [1.537, 2.227, 9.834], [6.033, 10.872, 13.217], [7.564, 2.516, 2.294], [11.687, 10.133, 1.134], [6.705, 5.985, 8.933], [7.226, 0.098, 10.471], [13.176, 13.316, 14.155], [11.644, 1.838, 4.988], [10.756, 4.77, 13.637], [2.418, 7.712, 5.716], [4.138, 8.037, 11.211], [4.954, 2.614, 8.056], [4.099, 10.937, 6.469], [10.867, 0.396, 11.927], [9.116, 3.701, 10.299], [8.549, 14.242, 4.186], [1.03, 9.883, 3.308], [11.611, 10.738, 11.594], [10.161, 5.47, 2.468]]}}, "run_times": ["melt and quench on a learned NEP in LAMMPS, and an anneal on PET-MAD-S 1.6, 6 runs (100 atoms): 791 to 1,068 s each on 4 vCPUs (AMD EPYC, Intel Xeon).", "r²SCAN+rVV10 relaxation in VASP, 6 runs (100 atoms): 1,193 to 2,585 s each on 16 vCPUs (AMD EPYC, Intel Xeon).", "r²SCAN response to a field in VASP, 4 runs (100 atoms): 2,401 to 3,503 s each on 16 vCPUs (AMD EPYC, Intel Xeon).", "r²SCAN+rVV10 force constants in VASP, 4 runs (100 atoms): 684 to 1,154 s each on 16 vCPUs (AMD EPYC, Intel Xeon).", "r²SCAN+rVV10 elastic constants in VASP, 6 runs (100 atoms): 849 to 2,577 s each on 16 vCPUs (AMD EPYC).", "HSE06 levels in VASP, 4 runs (100 atoms): 233 to 244 s each on 16 vCPUs (AMD EPYC, Intel Xeon).", "r²SCAN optical spectrum in VASP, 4 runs (100 atoms): 527 to 1,073 s each on 16 vCPUs (AMD EPYC, Intel Xeon)."]}